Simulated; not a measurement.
{"formula": "Hf2FeB2", "space_group": "P4/mbm", "property": "plasma frequency and Fermi velocity", "method": {"name": "r²SCAN", "program": "The DFT code and BoltzTraP2 26.3.1", "known_error": "In our tests on 28 metals, its plasma frequencies missed the measured ones by 13% in the median and were mostly too high, most of all in the magnets Fe and FeSn, at 1.7 and 2.6 times the measured."}, "notes": ["BoltzTraP2 interpolated the bands from 417 irreducible k-points. The sums over the Fermi surface are at 300 K, without spin–orbit coupling, averaged over magnetic domains. The plasma frequency is Drude's, unscreened. All electrons are taken to have one mean free path λ, which isn't calculated. Correlations that make electrons heavier are left out.", "These are the figures of the magnetic order that is given, and can change much with that order.", "The remaining notes are on the crystal's structure and ground state.", "r²SCAN puts the magnetic metals Cr, Fe and Co too low in energy beside many of their compounds, so one that has been made can seem unstable, most of all where that element is among its competing phases.", "r²SCAN can give a metal moments that are too large, or that the real one lacks, and can choose the wrong order."], "structure": {"cell": {"a": 6, "c": 3.39}, "sites": [["Hf", "4g", 0.1825, 0.6825, 0], ["Fe", "2b", 0, 0, 0.5], ["B", "4h", 0.3924, 0.8924, 0.5]], "relaxed_in": "r²SCAN", "starting_structure": "a calculated one from the Alexandria database"}, "values": {"plasma_frequency_eV": 2.61, "rms_fermi_velocity_1e5_m_per_s": 3.11, "resistivity_times_mean_free_path_1e-16_ohm_m2": 24.4, "lowest_plasma_frequency_eV": 1.92, "highest_plasma_frequency_eV": 3.63, "resistivity_times_mean_free_path_along_best_axis_1e-16_ohm_m2": 13.8, "resistivity_times_mean_free_path_along_worst_axis_1e-16_ohm_m2": 39.9}, "ground_state": {"method": "r²SCAN", "program": "dft", "energy_above_hull_meV_per_atom": 70, "magnetic_order": "antiferromagnetic"}, "notes_on_the_results": {"notes": ["The plasma frequency is 1.92 eV in the ab plane and 3.63 along c, with a root mean square of 2.61. On their own k-mesh, these sums have 0.33 states per eV and atom at the Fermi level.", "The resistivity times λ is 39.9 × 10⁻¹⁶ Ω m² in the ab plane and 13.8 along c, with a harmonic mean of 24.4."]}, "run_times": {"this_property": ["r²SCAN single point with band energies, 5 runs (20 atoms, 360 k-points, spin-polarised): from 51 s (bands at 65 k-points) to 5.6 min (bands at 320 k-points) on 16 vCPUs (Intel Xeon), summing to 13 min.", "BoltzTraP2, band interpolation and Boltzmann transport, 3 runs (20 atoms, 24 bands): from 4 s (65 irreducible k-points) to 5 s (417 irreducible k-points) on 4 vCPUs (AMD EPYC), summing to 13 s.", "Together these used 3.5 vCPU-hours."]}}